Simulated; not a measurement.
{"formula": "Sr2Cr2O5N", "space_group": "P4/mmm", "property": "magnetic ordering temperature, exchange couplings and magnons", "method": {"name": "r²SCAN linear response, with a classical Monte Carlo", "program": "The DFT code and UppASD 6.0.2", "known_error": "For each of ten metals of 3d elements in our tests, it gave too high an ordering temperature, by a factor of up to two, and for SrFeO₃ by four."}, "notes": ["These values belong to the calculated collinear order, which may well not be the real one, and another order would have others.", "The spins are turned slightly, with all the electrons free to relax, and the energy is mapped on E = −Σ J e·e over pairs of unit vectors, so a positive J favours parallel spins.", "The response is on a k-mesh of 480 points, with 212 empty bands and a smearing of 0.1 eV.", "The response leaves out the U with which the crystal was relaxed.", "The Curie–Weiss temperature is much rougher than an ordering temperature, and can have the wrong sign where couplings compete.", "A coupling's neighbours are the number of such pairs that an atom of its first site has, on average.", "The remaining notes are on the crystal's structure and ground state.", "r²SCAN+U can choose the wrong magnetic order, or give one to a crystal that really has none."], "caution": "Some of these results are doubtful; see the notes after them.", "structure": {"cell": {"a": 3.872, "c": 7.47}, "sites": [["Sr", "1a", 0, 0, 0], ["Sr", "1b", 0, 0, 0.5], ["Cr", "2h", 0.5, 0.5, 0.2591], ["O", "1c", 0.5, 0.5, 0], ["O", "4i", 0, 0.5, 0.2525], ["N", "1d", 0.5, 0.5, 0.5]], "relaxed_in": "r²SCAN+U (U = 1 eV on Cr)", "starting_structure": "a calculated one from the Open Quantum Materials Database"}, "values": {"neel_temperature_K": 88, "mean_field_temperature_K": 641, "curie_weiss_temperature_K": 390, "model_keeps_the_order": true, "magnon_bandwidth_meV": 533, "fastest_magnon_speed_km_per_s": 50, "slowest_magnon_speed_km_per_s": 34, "mean_spins_with_what_they_induce_μB": {"Cr": 1.41}, "chief_couplings": [{"pair": "Cr–Cr", "distance_Å": 3.6, "neighbours": 1, "spins": "parallel", "J_meV": 144.0}, {"pair": "Cr–Cr", "distance_Å": 3.87, "neighbours": 2, "spins": "opposed", "J_meV": -19.9}, {"pair": "Cr–Cr", "distance_Å": 3.87, "neighbours": 3, "spins": "33% opposed", "J_meV": -0.5}, {"pair": "Cr–Cr", "distance_Å": 5.29, "neighbours": 2, "spins": "parallel", "J_meV": 6.9}, {"pair": "Cr–Cr", "distance_Å": 5.29, "neighbours": 2, "spins": "opposed", "J_meV": -0.4}, {"pair": "Cr–Cr", "distance_Å": 5.47, "neighbours": 4, "spins": "opposed", "J_meV": -3.6}, {"pair": "Cr–Cr", "distance_Å": 5.47, "neighbours": 4, "spins": "half opposed", "J_meV": -0.6}, {"pair": "Cr–Cr", "distance_Å": 7.74, "neighbours": 2, "spins": "parallel", "J_meV": 1.7}, {"pair": "Cr–Cr", "distance_Å": 7.74, "neighbours": 2, "spins": "parallel", "J_meV": 1.1}]}, "ground_state": {"method": "r²SCAN+U", "program": "dft", "energy_above_hull_meV_per_atom": 252, "magnetic_order": "antiferromagnetic", "kind_of_order_is_decided_in_this_method": false}, "notes_on_the_results": {"notes": ["An oxide or a halide without a gap is often a false metal, whose couplings can be far from the real crystal's.", "In this calculation it is a metal. The moment on N (0.50 μB) counts as induced, and not as a spin.", "All of one atom's couplings add up to: Cr +221 meV. In such a sum each counts as positive where it favours this order. The model fades them out between 7 and 14 Å, and each sum is of the faded ones, though the chief couplings are given whole. Pairs that the crystal's symmetry relates have different couplings in this order, which no Heisenberg model on a rigid lattice would give. One cause may be that the order strains the cell, so that the pairs' lengths differ from those listed by up to 0.10 Å. The couplings are therefore averaged for all but the magnons, and then add up to: Cr +166 meV. In the model, parallel spins lie 32 meV per spin above this order, with the structure held.", "In the model this order is stable against every small turn, so no spiral, canting or other order lies lower.", "The magnons are from linear spin-wave theory without anisotropy. The higher magnons would be broadened by the electrons' spin flips.", "The remaining notes are on the crystal's structure and ground state.", "The magnetic order is undecided, since the states that were compared may fill their orbitals differently.", "In its magnetic order, a distortion strains the crystal by up to 1.3%, which is averaged out in the structure that is given.", "The crystal comes out as a metal with its U, which suits insulators: a U favours moments, and an order of charges or orbitals that would open a gap can be missed."]}, "run_times": {"this_property": ["r²SCAN single point (20 atoms, 64 k-points, spin-polarised, light settings): 68 s on 4 vCPUs (Intel Xeon).", "r²SCAN single point with exchange couplings (20 atoms, 480 k-points, spin-polarised): 35 min on 16 vCPUs (AMD EPYC).", "UppASD, classical Heisenberg Monte Carlo temperature scan with the model's ground state and spin waves (4 spins and 396 couplings per cell, supercells of some thousands of spins): 23 s on 16 vCPUs (AMD EPYC).", "Together these used 9.6 vCPU-hours."]}}